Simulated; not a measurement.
{"formula": "Ba2GeS4", "space_group": "Pnma", "property": "point defect", "of": {"defect": "Ba vacancy", "site_is_one_of": [["Ba", "4c", 0.0186, 0.25, 0.1704], ["Ba", "4c", 0.3738, 0.25, 0.9179]]}, "method": {"name": "r²SCAN+rVV10 supercell at one k-point, searched from several starting structures in PBEsol, corrected for its size, and set against HSE06's band edges", "program": "VASP 6.6.1, with our DFT code for the band edges and the permittivity, and pydefect 0.10.1 for the correction"}, "notes": ["Charges from +2 to −2 were calculated, in a supercell of 56 atoms whose images lie 11.3 Å apart. There, at one mean-value k-point, away from Γ, VASP relaxed 30 defect structures with PBEsol, and then, with r²SCAN+rVV10, the best at each charge that the defect held. A relaxation stops, often at its first step in the second functional, once it is predicted to gain under 4 meV more in the first or 8 meV in the second, and that gain is counted. One that runs out of steps may have up to 50 meV left. The size correction (after Kumagai and Oba) uses a static permittivity of 13 to 21 by axis.", "Only the nearest neighbours are listed, so longer bonds may be left out.", "The remaining notes are on the crystal's structure and ground state.", "A real form can lie above another if it is made at high pressure or temperature. DFT can also misrank two forms, as r²SCAN puts rutile above anatase, and hcp Co above bcc.", "The gap in r²SCAN+rVV10 is typically 20 to 30% too narrow, by our tests."], "caution": "Some of these results are doubtful; see the notes after them.", "values": {"stable_charges": null, "transition_levels": null, "formation_energy_with_fermi_level_at_valence_band_top_eV": null, "formation_energy_with_fermi_level_in_mid_gap_eV": null}, "structure": {"cell": {"a": 8.963, "b": 6.831, "c": 12.279}, "sites": [["Ba", "4c", 0.0186, 0.25, 0.1704], ["Ba", "4c", 0.3738, 0.25, 0.9179], ["Ge", "4c", 0.2725, 0.25, 0.5754], ["S", "4c", 0.0161, 0.25, 0.9048], ["S", "4c", 0.1877, 0.25, 0.4062], ["S", "8d", 0.1743, 0.5131, 0.6471]], "relaxed_in": "r²SCAN+rVV10", "starting_structure": "a measured one from the Crystallography Open Database"}, "ground_state": {"method": "r²SCAN+rVV10", "program": "our DFT code", "energy_above_hull_meV_per_atom": 15, "magnetic_order": "none"}, "notes_on_the_results": {"notes": ["The perfect crystal gains by a distortion that a defect or a carrier set off in another calculation, so it is probably unstable at 0 K, and these numbers are for the undistorted form.", "The band edges are HSE06's, by our DFT code, 3.4 eV apart. Aligned by the mean electrostatic potential, HSE06's valence-band top lies 0.38 eV below r²SCAN+rVV10's, and its conduction-band bottom 0.23 eV above r²SCAN+rVV10's, whose gap is 2.76 eV with the supercell's settings. Unless it is said below, a deep level stays put while those edges move, so its depth changes by that edge's shift.", "The defect's levels aren't settled, since at a charge of +2 and 0 the whole cell rearranged. Started from the same rearrangement, the perfect supercell gains nothing that matters in PBEsol, so the rearrangement is the defect's own, and reaches too far for this cell.", "The study goes on without counting those runs of the defect, so none of the numbers below is settled. As the Fermi level rises through the gap, the defect's charge goes from +2 to −2. (+2/−2) isn't settled: at a charge of +1, its electron might trap itself in so polar a crystal, and no distortion that would trap it was calculated. Whatever that state's energy, the charges +2 and 0 cross 0.89 eV above the valence-band top and 2.48 eV below the conduction-band bottom. The charge of +2 may not be stable at all, since the state at a charge of −1 may lie lower. The charge of −2 may not be stable at all, since the state at a charge of +1 may lie lower.", "At a charge of −2, its 8 nearest S (at first 3.21 to 3.55 Å away) move by up to 0.5 Å outwards and 0.1 Å inwards, and its nearest Ge (at first 3.57 Å away) moves by under 0.05 Å on average. At a charge of +2, one S atom nearby moves 2.4 Å towards the site, and then has 2 S at 2.09 Å.", "Formation energy, not settled: 0.09 eV with the Fermi level in mid-gap (0.39 eV at the valence-band top and −3.27 eV at the conduction-band bottom), under the conditions of growth that favour the defect most, with a chemical potential, counted from the element at 0 K, of −5.31 eV for Ba, in equilibrium with elemental S and solid BaGeS₃ from the Materials Project. Under the conditions that favour it least, it costs 1.19 eV more. Where the energy is below zero, the defect would form until it had moved the Fermi level.", "At a charge of +2, +1 and 0 at least one starting structure didn't settle, or rearranged the whole cell, and is left out. It didn't settle on every site, so a lower one may have been missed. At a charge of 0 or above, the vacancy's holes can bond the anions around it in many ways. So further starting structures brought those anions together, or moved one towards the empty site. The most promising new structures, if any, were also relaxed in r²SCAN+rVV10, and count where it finds them clearly lower. A still lower one isn't ruled out. Not every starting structure settled in the search for a distortion that traps a hole at a charge of −2, so a lower state at a charge of −1 may have been missed.", "These further numbers aren't settled. States at a charge of +2 and 0 aren't counted, since the whole cell rearranged. If they are counted, then by r²SCAN+rVV10's own states, at +2, 0 and −2, (+2/0) lies 0.53 eV above the valence-band top, and (0/−2) lies 1.21 eV above the valence-band top. With a calculated band mass of 0.54 free-electron masses, a hydrogen-like model would bind the electron at a charge of +1 by roughly 0.13 eV. With a calculated band mass of 0.82 free-electron masses, a hydrogen-like model would bind the hole at a charge of −1 by roughly 0.19 eV.", "The remaining notes are on the crystal's structure and ground state.", "The crystal lies 15 meV per atom above another structure of this formula, one built by analogy with a form of Sr₂GeS₄, in space group P2_1/m."], "on_the_method": {"known_error": "This sort of defect wasn't checked systematically, but donors' levels deeper than 0.1 eV were 0.4 eV from measured ones on average, and anion vacancies' 0.6 eV; formation energies were 0.5 eV off for Schottky and Frenkel pairs, nearly all in halides, and a like calculation of neutral oxygen vacancies was 0.8 eV off."}}, "run_times": {"this_property": ["Our DFT code, r²SCAN single point (28 atoms, 18 k-points): 24 s on 4 vCPUs (AMD EPYC).", "Our DFT code, r²SCAN single point (28 atoms, 48 k-points): 8 s on 16 vCPUs (AMD EPYC).", "Our DFT code, r²SCAN single point with band energies, 2 runs (28 atoms, 18 k-points): 13 s (bands at 19 k-points) and 22 s (bands at 44 k-points) on 16 vCPUs (AMD EPYC).", "Our DFT code, HSE06 single point with band energies (28 atoms, 18 k-points, bands at 1 k-point): 3.6 min on 32 vCPUs (AMD EPYC).", "Our DFT code, r²SCAN single point with band energies (28 atoms, 32 k-points, bands at 4 k-points): 14 s on 16 vCPUs (AMD EPYC).", "Our DFT code, r²SCAN DFPT Γ-point phonons, permittivity and Born charges with their ground state (28 atoms, 24 k-points, further k-points of its own for the field's response): 3.8 min on 16 vCPUs (AMD EPYC).", "pydefect, finite-size charge corrections, 24 runs: 2 to 5 s each on 4 vCPUs (AMD EPYC), summing to 64 s.", "Its runs, timed or not, include those on the perfect crystal, and any on an element, but not those behind its hull of competing phases."]}}